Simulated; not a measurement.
{"formula": "NiFe3V2(PO4)6", "space_group": "P1", "property": "band gap", "method": {"name": "HSE06, without phonons or spin–orbit coupling", "program": "dft", "known_error": "In our tests on 44 magnetic insulators of 3d metals, HSE06 missed the measured gap, mostly an edge of absorption, by 0.7 eV on average, and was usually too wide."}, "notes": ["The least direct gap is taken within one spin.", "HSE06 can hold up moments and open a false gap in a compound that is really a metal, as many with one d electron or a mixed valence are.", "Coordinates of k are in the reciprocal axes of the conventional cell.", "The remaining notes are on the crystal's structure and ground state.", "r²SCAN+U can choose the wrong magnetic order, or give one to a crystal that really has none.", "With a U, an order of the d orbitals can distort a crystal far more than it really does."], "caution": "The crystal's structure or ground state is in some doubt; see the notes after the results.", "values": {"band_gap_eV": 1.79, "gap_type": "between opposite spins", "valence_top_at": "zone-boundary point k = (0.5, 0, 0)", "conduction_bottom_at": "Γ", "least_direct_gap_eV": 1.86, "least_direct_gap_at": "zone-boundary point k = (0.5, 0, 0)", "sizes_of_the_largest_moments_within_atomic_spheres_μB": {"Fe": 4.0, "Ni": 1.72, "V": 1.59}}, "structure": {"cell": {"a": 8.231, "b": 8.255, "c": 8.288, "alpha": 62.53, "beta": 62.58, "gamma": 62.77}, "sites": [["Ni", "1a", 0, 0, 0], ["Fe", "1a", 0.2099, 0.2087, 0.2063], ["Fe", "1a", 0.5016, 0.5021, 0.503], ["Fe", "1a", 0.7101, 0.7085, 0.707], ["V", "1a", 0.3574, 0.3569, 0.3558], ["V", "1a", 0.8571, 0.8567, 0.8562], ["P", "1a", 0.1055, 0.4054, 0.8069], ["P", "1a", 0.3074, 0.9063, 0.6034], ["P", "1a", 0.4037, 0.8064, 0.1045], ["P", "1a", 0.6048, 0.3044, 0.9041], ["P", "1a", 0.8069, 0.1048, 0.404], ["P", "1a", 0.9063, 0.6045, 0.3043], ["O", "1a", 0.0296, 0.2548, 0.8441], ["O", "1a", 0.1006, 0.9133, 0.7535], ["O", "1a", 0.1124, 0.457, 0.2863], ["O", "1a", 0.179, 0.3659, 0.9627], ["O", "1a", 0.2554, 0.4309, 0.602], ["O", "1a", 0.2547, 0.8412, 0.0283], ["O", "1a", 0.2899, 0.1113, 0.4544], ["O", "1a", 0.3576, 0.7521, 0.5241], ["O", "1a", 0.3608, 0.9618, 0.18], ["O", "1a", 0.4266, 0.6003, 0.2561], ["O", "1a", 0.4569, 0.2855, 0.1079], ["O", "1a", 0.4617, 0.8646, 0.6807], ["O", "1a", 0.5275, 0.3506, 0.7497], ["O", "1a", 0.5997, 0.2548, 0.4283], ["O", "1a", 0.6137, 0.7961, 0.9531], ["O", "1a", 0.6812, 0.461, 0.8598], ["O", "1a", 0.752, 0.5247, 0.3519], ["O", "1a", 0.7568, 0.0985, 0.9121], ["O", "1a", 0.7964, 0.9523, 0.6128], ["O", "1a", 0.8433, 0.0296, 0.2544], ["O", "1a", 0.8623, 0.6805, 0.4598], ["O", "1a", 0.9142, 0.7557, 0.0988], ["O", "1a", 0.9519, 0.6146, 0.7964], ["O", "1a", 0.9627, 0.1806, 0.3629]], "relaxed_in": "r²SCAN+U (U = 2.4 eV on Ni, 2.5 eV on Fe and 1 eV on V)", "starting_structure": "a calculated one from the Alexandria database"}, "ground_state": {"method": "r²SCAN+U", "program": "dft", "energy_above_hull_meV_per_atom": 79, "band_gap_eV": 0.63, "magnetic_order": "ferrimagnetic"}, "notes_on_the_results": {"notes": ["The valence top is in the spin of the negative moments, and the conduction bottom in the other.", "The remaining notes are on the crystal's structure and ground state.", "The crystal's structure is within 0.1 Å of space group R3.", "The crystal's relaxation began in space group R3 with 36 atoms in the primitive cell, and didn't keep that symmetry."]}, "run_times": {"this_property": ["HSE06 single point with band energies (36 atoms, 3×3×3 k-mesh, bands at 9 k-points, spin-polarised): 6.8 min on 16 vCPUs (AMD EPYC)."]}}